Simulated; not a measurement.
{"material": "amorphous SiO₂/largely crystalline HfO₂ with an oxide layer of 50% Nd and 50% Sc, at 3.6×10¹⁴ cations/cm²", "family": "thinner and thicker dipole layers between amorphous silica and largely crystalline hafnia", "design": {"dopant": "Sc", "codopant": "Nd", "share": 50, "cations": 4}, "added_cations_1e14_per_cm2": {"Nd": 1.81, "Sc": 1.81}, "method": "Learned potentials made this structure. NEP89 quenched the two films, and PET-MAD relaxed them, and then, with every mass set to 25 u, melted the middle of the stack at 5000 K, held it at 3200 K for 4.5 ps, cooled it to 1400 K in 9 ps and then to 100 K, and relaxed it. r²SCAN in our DFT code at 500 eV (PAW, Γ point, dipole correction) then relaxed it for up to 12 steps, towards 0.12 eV/Å. Atoms tagged 0 stayed where the potentials put them, and those tagged 2 moved as one body. The undoped stacks' and crystalline oxides' values were calculated beforehand in our DFT code, with the same PAW files. A threshold shift is the vacuum step of a blank, which is the same stack with a layer of HfO₂, less this stack's. The learned potential is poor for open 4f shells, so it melted La in place of Nd, and only the DFT relaxation tells the two apart. There Nd is trivalent, with its 4f electrons held in the core, so their levels are left out of the gap. The blank's layer has as many cations as this one. What HSE06 adds to the blank is taken from a blank with eight. No cell was tested for whether bonds still join the silica to the hafnia.", "check_against_measurements": "At this dose the method failed its check. With La, Al and Y, mean shifts from the blank were 0.165 V off, where predicting no shift gives 0.166, though the three came out in the measured order. From the stack with no layer, which wasn't the check's zero, they were 0.05 V off. The measured values were interpolated or scaled from other doses, and the other elements and quantities are unchecked at this one. No measured shift was compared for Nd. Measured with Sc alone, in other stacks: −0.05 V for a whole film of its oxide, with fixed charge taken out (Adachi et al., ECS Transactions 11(4), 157, 2007).", "limits": "There is no silicon channel, gate metal or fixed charge, and the layer was put at the interface by hand. The potentials have no explicit long-range electrostatics. PET-MAD's energies favour large dipoles more than r²SCAN's do, so it probably exaggerates differences between layers. The slab's free faces can set its gap. The melt's height is fixed by an assumed volume for each oxide, which the added thickness mostly repeats.", "note": "This is one small glass. Its step scatters from glass to glass by 0.6 to 1.2 V, depending on the layer, so only the mean of many is a prediction. A state's shares are as our DFT code divides it among the atoms, and another division would give other shares.", "caution": "Some of these results are doubtful; see the notes after them.", "zero_of_the_shifts": "The blank only adds HfO₂ to HfO₂, which should shift nothing, yet its vacuum step lies 0.21 ± 0.05 V from that of the stack with no layer, for an unknown cause. So the zero of these shifts is unsure by about that much, and those from the blank were mostly more negative than the measured ones.", "threshold_shift_of_all_cells_V": {"mean": -0.239, "standard_error": 0.07, "cells": 127, "mean_from_the_stack_with_no_layer": -0.028}, "r2SCAN": {"vacuum_step_hafnia_less_silica_eV": -1.971, "slab_gap_eV": 3.806, "highest_filled_state_shares": {"O": 0.94, "Si": 0.04, "Hf": 0.01, "Nd": 0.0, "Sc": 0.01}, "lowest_empty_state_shares": {"O": 0.39, "Si": 0.0, "Hf": 0.61, "Nd": 0.0, "Sc": 0.0}, "threshold_shift_V": 0.239, "largest_force_left_eV_per_angstrom": 0.294, "dopants": {"Nd": {"effective_coordination_number": 5.22, "oxygen_bond_angstrom": 2.399, "share_of_its_oxygens_on_Si": 0.64, "share_of_its_oxygens_on_Hf": 0.45}, "Sc": {"effective_coordination_number": 5.07, "oxygen_bond_angstrom": 2.079, "share_of_its_oxygens_on_Si": 0.78, "share_of_its_oxygens_on_Hf": 0.44}}, "Si_O_Si_bridges": 41, "oxygens_on_one_Si": 14, "O_O_bonds": 0}, "structure_from_the_learned_potentials": {"cell_angstrom": [10.5, 10.5, 28.0], "elements": "O O O O Si O O Si Si Si O O Si O O O O Si Si O O O O O Si Si O Si O O O O O Si Si Si O Si Si Si Si O O O O O O Si O O O O O O O O O O Si Si Si O O Si O O Si O O O Si O O O O O Hf O O Hf O O O O Hf O O O O O O O Hf O Hf O Hf O O Hf O O Hf Hf Hf Hf O Hf Hf O O Hf O O Hf O O O O O O Hf Hf O Hf O O O O O Hf Hf Hf O O Hf O Hf O O Hf O O O Nd Sc Nd O O O O O Sc O", "tags": "1011010000011000100100010110010101111111100011011001010111101110100100012111122221221221111122111222111211122112121221212111211212122222122112221111111111", "positions_angstrom": [[1.769, 6.047, 10.788], [8.428, 9.501, 7.55], [1.25, 2.625, 9.71], [3.468, 7.871, 18.866], [6.46, 1.243, 6.073], [7.202, 9.022, 12.388], [7.334, 5.438, 5.79], [0.918, 10.482, 6.588], [5.293, 10.36, 8.318], [8.407, 6.592, 6.249], [3.147, 2.494, 6.156], [0.371, 5.738, 18.053], [7.44, 7.769, 11.42], [2.041, 4.934, 6.127], [6.105, 4.55, 8.04], [6.341, 0.931, 7.666], [4.817, 10.262, 9.879], [0.314, 2.493, 8.4], [7.405, 8.448, 8.245], [2.402, 2.135, 11.957], [0.814, 1.424, 7.31], [8.409, 8.034, 5.418], [5.873, 8.886, 7.857], [4.627, 5.05, 10.377], [0.693, 5.272, 6.994], [3.443, 9.767, 10.624], [3.625, 10.327, 12.158], [3.574, 0.929, 6.202], [9.287, 2.164, 8.793], [5.459, 2.707, 9.676], [3.861, 0.274, 7.677], [1.99, 10.214, 10.042], [2.281, 0.068, 5.69], [0.672, 9.476, 9.384], [2.566, 7.122, 11.649], [0.947, 7.69, 14.225], [8.398, 4.667, 13.735], [0.57, 6.399, 9.718], [9.119, 1.172, 10.122], [6.336, 7.142, 16.45], [3.741, 1.429, 12.57], [7.872, 6.982, 7.741], [10.147, 10.115, 5.639], [5.003, 0.852, 5.403], [5.282, 1.883, 12.087], [0.417, 8.007, 9.959], [0.218, 3.897, 7.659], [6.411, 2.256, 10.91], [10.072, 1.625, 11.386], [9.927, 5.966, 6.223], [1.153, 6.205, 8.222], [6.119, 6.812, 11.438], [7.592, 0.254, 5.413], [3.37, 8.164, 10.69], [3.555, 4.084, 8.167], [7.369, 3.408, 11.574], [3.771, 6.457, 12.524], [5.459, 4.644, 12.963], [0.936, 2.609, 11.327], [6.264, 4.364, 6.408], [5.063, 5.672, 11.827], [9.812, 10.274, 9.716], [0.594, 6.08, 14.402], [4.898, 4.13, 9.081], [7.518, 1.107, 10.483], [6.743, 2.852, 5.959], [3.355, 4.049, 6.541], [0.369, 3.934, 11.999], [0.94, 9.397, 7.792], [4.732, 4.597, 5.853], [8.635, 9.6, 5.94], [7.583, 8.32, 9.868], [4.619, 9.607, 20.781], [8.706, 0.734, 19.013], [6.988, 6.089, 17.447], [9.255, 5.732, 16.212], [10.092, 1.873, 16.694], [7.388, 0.86, 22.541], [2.09, 9.605, 20.575], [0.848, 2.607, 22.163], [7.387, 7.863, 22.553], [9.756, 5.554, 9.991], [7.387, 4.356, 22.547], [4.944, 4.361, 22.59], [4.801, 1.204, 15.812], [4.944, 7.855, 22.592], [4.623, 2.609, 20.776], [5.666, 3.86, 18.134], [1.084, 8.31, 18.132], [0.589, 3.142, 17.809], [3.131, 4.439, 18.922], [9.968, 8.348, 14.287], [6.092, 2.608, 22.17], [9.866, 9.606, 20.784], [6.905, 3.41, 13.719], [3.475, 2.64, 16.808], [4.551, 4.432, 16.651], [4.946, 0.86, 22.592], [7.339, 6.116, 20.592], [6.091, 9.607, 22.173], [1.704, 7.93, 12.767], [3.616, 10.132, 16.485], [7.195, 2.735, 18.452], [0.842, 6.108, 22.166], [0.577, 4.853, 16.023], [2.361, 2.597, 18.46], [8.533, 4.256, 18.995], [3.504, 7.857, 21.061], [6.087, 6.108, 22.173], [2.531, 5.328, 16.615], [8.334, 2.58, 16.87], [8.752, 7.859, 21.074], [8.798, 9.907, 16.946], [7.337, 9.609, 20.588], [8.814, 6.021, 18.169], [4.621, 6.109, 20.773], [10.2, 4.361, 22.594], [7.674, 1.658, 14.056], [2.141, 7.861, 22.539], [8.586, 6.795, 12.134], [9.868, 6.111, 20.78], [2.192, 6.293, 18.422], [10.1, 9.578, 18.448], [3.325, 0.86, 18.984], [3.507, 4.359, 21.058], [5.698, 10.177, 14.921], [5.6, 3.25, 15.414], [2.094, 2.61, 20.575], [6.16, 0.973, 17.755], [2.141, 4.354, 22.532], [7.155, 9.868, 18.285], [3.509, 0.858, 21.058], [8.755, 4.36, 21.073], [10.201, 0.859, 22.592], [9.87, 2.611, 20.78], [0.846, 9.605, 22.165], [8.76, 8.02, 18.907], [8.758, 0.859, 21.07], [2.141, 0.855, 22.529], [6.134, 8.528, 17.306], [2.708, 9.634, 18.126], [2.091, 6.114, 20.579], [10.198, 7.856, 22.597], [7.343, 2.613, 20.586], [4.132, 8.524, 14.513], [9.101, 4.756, 11.662], [7.943, 9.954, 14.231], [0.25, 3.025, 15.297], [4.9, 6.473, 16.011], [7.169, 7.501, 15.097], [3.735, 1.484, 14.166], [2.05, 8.192, 15.284], [8.806, 6.558, 14.294], [0.941, 0.478, 17.775]]}, "structure_after_r2SCAN": {"cell_angstrom": [10.5, 10.5, 28.0], "elements": "O O O O Si O O Si Si Si O O Si O O O O Si Si O O O O O Si Si O Si O O O O O Si Si Si O Si Si Si Si O O O O O O Si O O O O O O O O O O Si Si Si O O Si O O Si O O O Si O O O O O Hf O O Hf O O O O Hf O O O O O O O Hf O Hf O Hf O O Hf O O Hf Hf Hf Hf O Hf Hf O O Hf O O Hf O O O O O O Hf Hf O Hf O O O O O Hf Hf Hf O O Hf O Hf O O Hf O O O Nd Sc Nd O O O O O Sc O", "tags": "1011010000011000100100010110010101111111100011011001010111101110100100012111122221221221111122111222111211122112121221212111211212122222122112221111111111", "positions_angstrom": [[1.756, 6.121, 10.816], [8.428, 9.501, 7.55], [1.263, 2.642, 9.681], [3.27, 8.347, 18.547], [6.46, 1.243, 6.073], [7.182, 9.151, 12.292], [7.334, 5.438, 5.79], [0.918, 10.482, 6.588], [5.293, 10.36, 8.318], [8.407, 6.592, 6.249], [3.147, 2.494, 6.156], [0.265, 6.124, 17.809], [7.41, 7.873, 11.367], [2.041, 4.934, 6.127], [6.105, 4.55, 8.04], [6.341, 0.931, 7.666], [4.831, 10.31, 9.882], [0.314, 2.493, 8.4], [7.405, 8.448, 8.245], [2.427, 2.209, 11.847], [0.814, 1.424, 7.31], [8.409, 8.034, 5.418], [5.873, 8.886, 7.857], [4.656, 5.059, 10.381], [0.693, 5.272, 6.994], [3.461, 9.797, 10.608], [3.632, 10.383, 12.15], [3.574, 0.929, 6.202], [9.287, 2.164, 8.793], [5.482, 2.725, 9.695], [3.861, 0.274, 7.677], [2.002, 10.225, 10.044], [2.281, 0.068, 5.69], [0.679, 9.497, 9.38], [2.609, 7.189, 11.635], [0.886, 8.032, 14.074], [8.352, 4.911, 13.662], [0.58, 6.437, 9.71], [9.132, 1.19, 10.123], [6.226, 7.538, 16.197], [3.727, 1.512, 12.512], [7.872, 6.982, 7.741], [10.147, 10.115, 5.639], [5.003, 0.852, 5.403], [5.31, 1.905, 12.107], [0.414, 8.035, 9.954], [0.218, 3.897, 7.659], [6.43, 2.266, 10.922], [10.09, 1.666, 11.374], [9.927, 5.966, 6.223], [1.153, 6.205, 8.222], [6.109, 6.896, 11.398], [7.592, 0.254, 5.413], [3.44, 8.193, 10.66], [3.555, 4.084, 8.167], [7.426, 3.369, 11.63], [3.775, 6.468, 12.505], [5.586, 4.734, 12.944], [0.938, 2.662, 11.284], [6.264, 4.364, 6.408], [5.093, 5.731, 11.812], [9.825, 10.293, 9.733], [0.474, 6.443, 14.16], [4.898, 4.13, 9.081], [7.533, 1.118, 10.498], [6.743, 2.852, 5.959], [3.355, 4.049, 6.541], [0.365, 3.996, 11.924], [0.94, 9.397, 7.792], [4.732, 4.597, 5.853], [8.635, 9.6, 5.94], [7.592, 8.394, 9.839], [4.413, 10.095, 20.44], [8.484, 1.192, 18.669], [6.891, 6.506, 17.192], [9.167, 6.118, 15.981], [9.713, 2.275, 15.93], [7.182, 1.348, 22.2], [1.884, 10.093, 20.234], [0.642, 3.095, 21.822], [7.181, 8.351, 22.211], [9.759, 5.592, 9.946], [7.181, 4.844, 22.206], [4.738, 4.849, 22.248], [4.688, 1.529, 15.73], [4.738, 8.343, 22.251], [4.417, 3.097, 20.435], [5.494, 4.356, 17.826], [0.817, 8.75, 17.927], [0.374, 3.514, 17.255], [2.906, 4.869, 18.606], [9.916, 8.725, 14.057], [5.887, 3.096, 21.828], [9.66, 10.094, 20.443], [7.055, 3.517, 13.732], [3.318, 3.074, 16.513], [4.421, 4.792, 16.287], [4.74, 1.347, 22.251], [7.133, 6.604, 20.251], [5.885, 10.095, 21.832], [1.825, 8.155, 12.703], [3.54, 10.411, 16.265], [7.042, 3.231, 18.112], [0.636, 6.596, 21.824], [0.47, 5.18, 15.792], [2.074, 3.049, 18.083], [8.367, 4.735, 18.69], [3.299, 8.345, 20.72], [5.881, 6.596, 21.832], [2.427, 5.726, 16.282], [8.164, 3.246, 16.524], [8.546, 8.347, 20.733], [8.536, 10.336, 16.584], [7.131, 10.097, 20.247], [8.722, 6.497, 17.9], [4.416, 6.597, 20.432], [9.994, 4.849, 22.253], [8.343, 1.929, 14.284], [1.935, 8.348, 22.198], [8.598, 6.93, 12.012], [9.662, 6.599, 20.439], [2.063, 6.725, 18.082], [9.881, 10.106, 18.07], [3.046, 1.317, 18.635], [3.302, 4.846, 20.716], [5.715, 10.66, 14.742], [5.582, 3.432, 15.248], [1.888, 3.098, 20.234], [5.98, 1.431, 17.531], [1.935, 4.842, 22.191], [6.945, 10.275, 18.006], [3.304, 1.346, 20.717], [8.55, 4.847, 20.731], [9.995, 1.347, 22.251], [9.664, 3.099, 20.439], [0.64, 10.093, 21.824], [8.53, 8.525, 18.576], [8.552, 1.346, 20.728], [1.935, 1.343, 22.188], [5.941, 8.922, 17.028], [2.431, 10.064, 17.825], [1.886, 6.602, 20.238], [9.993, 8.344, 22.255], [7.137, 3.101, 20.245], [3.991, 8.966, 14.424], [9.119, 4.847, 11.618], [7.884, 10.138, 14.12], [0.14, 3.507, 14.798], [4.815, 6.882, 15.668], [7.155, 7.9, 14.911], [3.566, 1.629, 14.083], [1.901, 8.556, 15.211], [8.759, 6.874, 14.094], [0.706, 0.895, 17.295]]}, "notes_on_the_results": {"known_limit": "Where our DFT code holds a lanthanide's 4f shell in the core, it uses pslibrary's PAW files with an added f projector. That projector was set by agreement with VASP, so a repeat in VASP isn't wholly independent. "}, "run_times": ["melt and quench of 2 cells with the learned potential PET-MAD, 64 runs (154 atoms): 2,997 to 4,966 s each on 4 vCPUs (AMD EPYC, Intel Xeon).", "r²SCAN relaxation in our DFT code, 128 runs (154 atoms): 98 to 805 s each on 16 vCPUs (AMD EPYC, Intel Xeon).", "HSE06 single point in our DFT code, 4 runs (154 atoms): 372 to 585 s each on 16 vCPUs (AMD EPYC)."]}